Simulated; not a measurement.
{"formula": "FeNiIr2", "space_group": "I-4m2", "property": "magnetic moments under pressure", "method": {"name": "r²SCAN, from cells of slightly less and more volume with the shape and atoms relaxed, at 0 K", "program": "dft", "known_error": "In our tests of r²SCAN on three strongly magnetic metals, the net moment's fall with pressure was within 12% of the measured one in two of them, but three times too small in YFe₂, and in 29 crystals whose d ln m/d ln V was 1 or more, another meta-GGA found no magnetic order in half, and typically differed by a factor of two in the rest."}, "notes": ["The values leave out spin–orbit coupling.", "The remaining notes are on the crystal's structure and ground state.", "r²SCAN puts the magnetic metals Cr, Fe and Co too low in energy beside many of their compounds, so one that has been made can seem unstable, most of all where that element is among its competing phases.", "r²SCAN can give a metal moments that are too large, or that the real one lacks, and can choose the wrong order."], "structure": {"cell": {"a": 3.7, "c": 7.529}, "sites": [["Fe", "2a", 0, 0, 0], ["Ni", "2c", 0, 0.5, 0.25], ["Ir", "2b", 0, 0, 0.5], ["Ir", "2d", 0, 0.5, 0.75]], "relaxed_in": "r²SCAN", "starting_structure": "a calculated one from the Alexandria database"}, "values": {"log_moment_slope_with_log_volume": 0.96, "hydrostatic_bulk_modulus_GPa": 269}, "ground_state": {"method": "r²SCAN", "program": "dft", "energy_above_hull_meV_per_atom": 52, "magnetic_order": "ferromagnetic"}, "notes_on_the_results": {"notes": ["With 2% less and more volume (steps of 0.02 in ln V), and the shape and atoms relaxed, in the same magnetic order, the pressure changes by +5.64 and −5.13 GPa, which is a bulk modulus of 269 GPa. Each 1% of volume changes a by 0.36% and c by 0.27%.", "The integral of the spin density's size, which is 1.14 μB per atom, changes by −1.95% when squeezed and by +1.91% when stretched, so d ln m/d ln V is 0.96. The net moment changes by −0.075 and +0.073 μB per formula unit."]}, "run_times": {"this_property": ["r²SCAN relaxation in a fixed cell, 5 runs (4 atoms, 3,888 k-points, spin-polarised, 1 step): 17 to 26 s each on 16 vCPUs, summing to 1.7 min."]}}